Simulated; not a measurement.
{"formula": "AgPtF5", "space_group": "C2/c", "property": "effective masses", "method": {"name": "r²SCAN without spin–orbit coupling or phonons, as the bare bands' conductivity masses, averaged over each edge's carriers at 300 K", "program": "The DFT code and BoltzTraP2 26.3.1"}, "notes": ["A carrier's mass is the harmonic mean over directions.", "The distance to the next band is the least at one k-point, among the states within 0.1 eV of the edge.", "Spin–orbit coupling on its heavy atoms can change the masses markedly.", "Coordinates of k are in the reciprocal axes of the conventional cell.", "The remaining notes are on the crystal's structure and ground state.", "r²SCAN puts Cu's and Ag's filled d levels too high, so such a compound's gap is typically 1 to 2 eV too narrow, and can close."], "caution": "Some of these results are doubtful; see the notes after them.", "values": {"electron_mass_mₑ": 1.5, "electron_masses_by_direction_mₑ": {"along c": 0.59, "normal to the bc plane": 4.5, "along b": 11}, "electron_density_of_states_mass_mₑ": 4.9, "effective_density_of_conduction_states_at_300_K_per_cm3": 2.7e+20, "conduction_bottom_at": "near k = (0.74, 0, 0)", "distance_to_the_next_conduction_band_eV": 1.52, "hole_mass_mₑ": 5.9, "hole_masses_by_direction_mₑ": {"at 8° from the normal to the bc plane": 2.5, "at 8° from c": 15, "along b": 27}, "hole_density_of_states_mass_mₑ": 14, "effective_density_of_valence_states_at_300_K_per_cm3": 1.3e+21, "valence_top_at": "near k = (0.19, 0.52, −0.32)", "distance_to_the_next_valence_band_eV": 0.0}, "structure": {"cell": {"a": 8.794, "b": 6.916, "c": 7.438, "beta": 110.83}, "sites": [["Ag", "4e", 0, 0.47, 0.25], ["Pt", "4a", 0, 0, 0], ["F", "4e", 0, 0.101, 0.25], ["F", "8f", 0.054, 0.2693, 0.9735], ["F", "8f", 0.2276, 0.0725, 0.6236]], "relaxed_in": "r²SCAN", "starting_structure": "a calculated one from the Alexandria database"}, "ground_state": {"method": "r²SCAN", "program": "dft", "energy_above_hull_meV_per_atom": 33, "magnetic_order": "none"}, "notes_on_the_results": {"notes": ["HSE06 puts the conduction bottom at zone-boundary point k = (1, 0, 0), so the electrons' masses may differ from these.", "HSE06 puts the valence top at zone-boundary point k = (1, 0, 0), so the holes' masses may differ from these.", "The gap of these bands, 0.42 eV, is well under HSE06's with spin–orbit coupling, 1.41, so their edges may be other states than the real ones, or have other shapes.", "The remaining notes are on the crystal's structure and ground state.", "The crystal lies 33 meV per atom above another structure of this formula, one built by analogy with a form of AgGeF₅, in space group C2/c too but with its atoms arranged differently."], "on_the_method": {"known_error": "We have no test on bands as narrow as its holes', whose masses depend strongly on the functional, and whose real carriers often hop as small polarons."}}, "run_times": {"this_property": ["r²SCAN single point with band energies, 5 runs (14 atoms, 147 k-points): from 9 s (bands at 72 k-points) to 41 s (bands at 320 k-points) on 16 vCPUs, summing to 93 s.", "r²SCAN single point with band energies (14 atoms, 147 k-points, bands at 1 k-point): 15 s on 4 vCPUs (AMD EPYC).", "BoltzTraP2, band interpolation and Boltzmann transport (14 atoms, 5 bands, 591 irreducible k-points): 6 s on 4 vCPUs (AMD EPYC).", "Together these used 26 vCPU-minutes."]}}